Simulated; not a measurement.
{"formula": "MgMn3Cl8", "space_group": "R-3m", "property": "electric field gradients and quadrupole couplings", "method": {"name": "r²SCAN+U+rVV10 (U = 1.7 eV on Mn)", "program": "dft", "known_error": "In our tests on 74 crystals, none a known magnet or with a U, 83 quadrupole couplings lay typically 10% from the measured ones, but small ones can be far off, and in four salts with nearly degenerate d orbitals Fe's Mössbauer splittings were mostly 1.6 to 3 times too large."}, "notes": ["The gradients are for atoms at rest. Vzz is the tensor's principal value of largest size. A coupling is the size of eQVzz/h, for the isotope's tabulated quadrupole moment Q (Stone, IAEA, INDC(NDS)-0833, 2021). A site's number counts its element's sites in the structure's order.", "The gradients are those of the magnetic state, whose order, uneven filling of the orbitals or slight distortion can give a site a gradient or an asymmetry that the structure's symmetry forbids. Where it makes a site's atoms differ, the largest is given. An NQR line leaves out the hyperfine field of that order, which would split it.", "The remaining notes are on the crystal's structure and ground state.", "In our tests on five chlorides and bromides, the gap in r²SCAN with a U was up to 1.5 eV too narrow.", "r²SCAN+U+rVV10 can choose the wrong magnetic order, or give one to a crystal that really has none."], "structure": {"cell": {"a": 7.35, "c": 17.452}, "sites": [["Mg", "3a", 0, 0, 0], ["Mn", "9e", 0.5, 0, 0], ["Cl", "6c", 0, 0, 0.2536], ["Cl", "18h", 0.1645, 0.8355, 0.0792]], "relaxed_in": "r²SCAN+U+rVV10 (U = 1.7 eV on Mn)", "starting_structure": "a calculated one from the Alexandria database"}, "values": {"sites": {"Mg": {"Vzz_1e21_V_per_m2": 0.22, "asymmetry": 0.0, "isotope": "25Mg", "quadrupole_coupling_size_MHz": 1.07, "highest_NQR_line_MHz": 0.32}, "Mn": {"Vzz_1e21_V_per_m2": 0.89, "asymmetry": 0.17, "isotope": "55Mn", "quadrupole_coupling_size_MHz": 7.14, "highest_NQR_line_MHz": 2.13}, "Cl1": {"Vzz_1e21_V_per_m2": -2.1, "asymmetry": 0.0, "Vzz_axis": "along c", "isotope": "35Cl", "quadrupole_coupling_size_MHz": 4.14, "highest_NQR_line_MHz": 2.07}, "Cl2": {"Vzz_1e21_V_per_m2": -2.47, "asymmetry": 0.13, "Vzz_axis": "at 46° to its shortest bond (to Mg)", "isotope": "35Cl", "quadrupole_coupling_size_MHz": 4.88, "highest_NQR_line_MHz": 2.45}}}, "ground_state": {"method": "r²SCAN+U+rVV10", "program": "dft", "energy_above_hull_meV_per_atom": 1, "magnetic_order": "antiferromagnetic"}, "notes_on_the_results": {"notes": ["By Löwdin's projections, Cl1's p orbital along the axis of Vzz holds 1.89 electrons, and the two across it 1.87 each on average; Cl2's p orbital along the axis of Vzz holds 1.91 electrons, and the two across it 1.88 each on average. These counts move charge from anions to cations, so they compare only between sites with like neighbours, and to about 0.03 electron. In our tests an imbalance of under 0.2 electron followed the gradient poorly.", "The remaining notes are on the crystal's structure and ground state.", "The crystal's relaxation began in space group C2/m with 12 atoms in the primitive cell, and ended within 0.03 Å of the higher symmetry of space group R-3m."]}, "run_times": {"this_property": ["r²SCAN+U+rVV10 single point with electric field gradients (24 atoms, 72 k-points, spin-polarised): 33 s on 16 vCPUs (Intel Xeon).", "r²SCAN+U+rVV10 single point (24 atoms, 72 k-points, spin-polarised): 56 s on 16 vCPUs (Intel Xeon).", "Together these used 24 vCPU-minutes."]}}